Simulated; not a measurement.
{"formula": "CsXeF7", "space_group": "P2_13", "property": "electronic permittivity and Born charges", "method": {"name": "HSE06 perturbation theory, with the ions held, on the structure from r²SCAN", "program": "dft", "known_error": "In our tests of HSE06 on 19 crystals without moments, the electronic permittivity was typically 2% from the measured one, and at worst 35% too low."}, "notes": ["The indices and the reflectance, at normal incidence, hold well below the gap and above the vibrations, and the polarisability is by Clausius and Mossotti's relation.", "Tensors have x along a and y in the plane of a and b, and a Born tensor is that of the atom at its site's listed position, with a row for each direction of the field. An element's sites are numbered in the structure's order.", "The structure's stability wasn't tested in HSE06.", "The values leave out spin–orbit coupling.", "The remaining notes are on the crystal's structure and ground state.", "The gap of a halide in r²SCAN is typically 25 to 35% too narrow, by our tests.", "With spin–orbit coupling a gap in r²SCAN is usually too narrow, so it needn't be nearer the real one than the gap without."], "caution": "The crystal's structure or ground state is in some doubt; see the notes after the results.", "structure": {"cell": {"a": 8.523}, "sites": [["Cs", "4a", 0.1008, 0.1008, 0.1008], ["Xe", "4a", 0.4024, 0.4024, 0.4024], ["F", "4a", 0.5432, 0.5432, 0.5432], ["F", "12b", 0.0868, 0.8208, 0.8464], ["F", "12b", 0.1082, 0.6986, 0.113]], "relaxed_in": "r²SCAN", "starting_structure": "a calculated one from the Materials Project"}, "values": {"electronic_permittivity": 2.41, "refractive_index": 1.55, "principal_refractive_indices": [1.551, 1.551, 1.551], "birefringence": 0.0, "reflectance_below_the_gap": 0.047, "electronic_polarisability_Å3_per_formula_unit": 11.8, "electronic_permittivity_tensor": [[2.41, 0, 0], [0, 2.41, 0], [0, 0, 2.41]], "born_charges_e": [{"site": "Cs", "mean": 1.42, "tensor": [[1.42, 0.07, 0.07], [0.07, 1.42, 0.07], [0.07, 0.07, 1.42]]}, {"site": "Xe", "mean": 5.38, "tensor": [[5.38, 0.11, 0.29], [0.29, 5.38, 0.11], [0.11, 0.29, 5.38]]}, {"site": "F1", "mean": -1.07, "tensor": [[-1.07, -0.57, -0.57], [-0.57, -1.07, -0.57], [-0.57, -0.57, -1.07]]}, {"site": "F2", "mean": -0.95, "tensor": [[-0.36, 0.11, -0.03], [0.03, -1.99, 0.39], [-0.02, 0.42, -0.5]]}, {"site": "F3", "mean": -0.96, "tensor": [[-0.39, -0.02, 0.04], [-0.05, -0.72, -0.63], [0.02, -0.68, -1.77]]}]}, "ground_state": {"method": "r²SCAN", "program": "dft", "energy_above_hull_meV_per_atom": 0, "magnetic_order": "none"}, "notes_on_the_results": {"notes": ["The remaining notes are on the crystal's structure and ground state.", "The ground state's band edges weren't searched for again with spin–orbit coupling, so its gap with that may be too wide."]}, "run_times": {"this_property": ["HSE06 single point (36 atoms, 4 k-points): 20 s on 16 vCPUs (Intel Xeon).", "HSE06 DFPT permittivity and Born charges with their ground state (36 atoms, 4 k-points, further k-points of its own for the field's response): 3.3 min on 16 vCPUs (Intel Xeon).", "Together these used 58 vCPU-minutes."]}}